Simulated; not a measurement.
{"formula": "La2MoO6", "space_group": "I4_1/acd", "property": "electronic permittivity and Born charges", "method": {"name": "HSE06 perturbation theory, with the ions held, on the structure from r²SCAN", "program": "dft", "known_error": "In our tests of HSE06 on 19 crystals without moments, the electronic permittivity was typically 2% from the measured one, and at worst 35% too low."}, "notes": ["The indices and the reflectance, at normal incidence, hold well below the gap and above the vibrations, and the polarisability is by Clausius and Mossotti's relation. A single permittivity is a mean over directions, and the single index and the reflectance follow from the mean electronic permittivity. The principal indices are listed lowest first, and the birefringence is their spread.", "Tensors have x along a and y in the plane of a and b, and a Born tensor is that of the atom at its site's listed position, with a row for each direction of the field. An element's sites are numbered in the structure's order.", "The structure's stability wasn't tested in HSE06.", "The remaining notes are on the crystal's structure and ground state.", "In a wide-gap oxide of Ti, V, Nb, Ta, Mo or W, the gap in r²SCAN is typically 0 to 15% below the measured edge of absorption, by our tests."], "values": {"electronic_permittivity": 3.95, "refractive_index": 1.99, "principal_refractive_indices": [1.983, 1.983, 1.997], "birefringence": 0.014, "reflectance_below_the_gap": 0.109, "electronic_polarisability_Å3_per_formula_unit": 16.0, "electronic_permittivity_tensor": [[3.93, 0, 0], [0, 3.93, 0], [0, 0, 3.99]], "born_charges_e": [{"site": "La", "mean": 4.25, "tensor": [[4.27, 0.32, 0], [-0.49, 4.26, 0], [0, 0, 4.21]]}, {"site": "Mo", "mean": 4.9, "tensor": [[4.95, 0, 0], [0, 4.95, 0], [0, 0, 4.8]]}, {"site": "O1", "mean": -2.7, "tensor": [[-2.86, 0, 0], [0, -2.86, 0.19], [0, 0.1, -2.38]]}, {"site": "O2", "mean": -2.0, "tensor": [[-1.93, 0.61, 0.87], [0.61, -1.95, -0.89], [0.93, -0.95, -2.11]]}]}, "structure": {"origin_choice": 2, "cell": {"a": 5.799, "c": 32.122}, "sites": [["La", "16d", 0, 0.25, 0.0385], ["Mo", "8a", 0, 0.25, 0.375], ["O", "16e", 0.2441, 0, 0.25], ["O", "32g", 0.1667, 0.0816, 0.8398]], "relaxed_in": "r²SCAN", "starting_structure": "a calculated one from the Materials Project"}, "ground_state": {"method": "r²SCAN", "program": "dft", "energy_above_hull_meV_per_atom": 0, "magnetic_order": "none"}, "run_times": {"this_property": ["HSE06 single point (36 atoms, 9 k-points): 58 s on 16 vCPUs (AMD EPYC).", "HSE06 DFPT permittivity and Born charges with their ground state (36 atoms, 9 k-points): 15 min on 16 vCPUs (AMD EPYC).", "Together these used 4.1 vCPU-hours."]}}